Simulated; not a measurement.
{"formula": "Sm2Sn2O7", "space_group": "Fd-3m", "property": "electronic permittivity and Born charges", "method": {"name": "HSE06 perturbation theory, with the ions held, on the structure from r²SCAN", "program": "our DFT code", "known_error": "In our tests of HSE06 on 19 crystals without moments, the electronic permittivity was typically 2% from the measured one, and at worst 35% too low, but no tested crystal had 4f in the core."}, "notes": ["The indices and the reflectance, at normal incidence, hold well below the gap and above the vibrations, and the polarisability is by Clausius and Mossotti's relation.", "Tensors have x along a and y in the plane of a and b, and a Born tensor is that of the atom at its site's listed position, with a row for each direction of the field. An element's sites are numbered in the structure's order.", "The structure's stability wasn't tested in HSE06.", "The values leave out spin–orbit coupling.", "The remaining notes are on the crystal's structure and ground state.", "Sm is calculated as trivalent, with its 4f electrons held in the core, so their moment and levels are left out. Its PAW file is pslibrary's, regenerated with an added f projector that was set by agreement with VASP.", "Sm's empty 4f level may really lie below the conduction band, and narrow the gap.", "The gap in r²SCAN is usually too narrow, unless a real 4f level lies inside it.", "The ground state's values with spin–orbit coupling are our DFT code's without it, plus the changes that VASP finds in r²SCAN, since our DFT code can't add it with our PAW files that hold 4f electrons in the core."], "values": {"electronic_permittivity": 3.92, "refractive_index": 1.98, "principal_refractive_indices": [1.98, 1.98, 1.98], "birefringence": 0.0, "reflectance_below_the_gap": 0.108, "electronic_polarisability_Å3_per_formula_unit": 17.2, "electronic_permittivity_tensor": [[3.92, 0, 0], [0, 3.92, 0], [0, 0, 3.92]], "born_charges_e": [{"site": "Sm", "mean": 4.0, "tensor": [[4.0, 0.11, 0.11], [0.11, 4.0, 0.11], [0.11, 0.11, 4.0]]}, {"site": "Sn", "mean": 4.2, "tensor": [[4.2, -0.21, -0.21], [-0.21, 4.2, -0.21], [-0.21, -0.21, 4.2]]}, {"site": "O1", "mean": -2.71}, {"site": "O2", "mean": -2.28, "tensor": [[-2.19, 0, 0], [0, -2.33, -0.33], [0, -0.33, -2.33]]}]}, "structure": {"origin_choice": 2, "cell": {"a": 10.526}, "sites": [["Sm", "16c", 0, 0, 0], ["Sn", "16d", 0.5, 0.5, 0.5], ["O", "8a", 0.125, 0.125, 0.125], ["O", "48f", 0.4154, 0.125, 0.125]], "relaxed_in": "r²SCAN", "starting_structure": "a calculated one from the Materials Project"}, "ground_state": {"method": "r²SCAN", "program": "our DFT code", "energy_above_hull_meV_per_atom": 0, "magnetic_order_without_4f_moments": "none"}, "run_times": {"this_property": ["Our DFT code, HSE06 single point (22 atoms, 2×2×2 k-mesh): 17 s on 16 vCPUs (AMD EPYC).", "Our DFT code, HSE06 DFPT permittivity and Born charges with their ground state (22 atoms, 2×2×2 k-mesh, 4×4×4 k-mesh for the field's response in a reduced basis, 2×2×2 k-mesh for the exact exchange in that response): 11 min on 16 vCPUs (AMD EPYC).", "Together these used 3.0 vCPU-hours."]}}